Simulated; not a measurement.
{"fragment": "I2", "formula": "I2", "face": "IrAl(110)", "about": "Part of a network of reactions for the thermal atomic layer deposition of IrAl on itself. The slab was cut from the crystal at rev-vdW-DF2's lattice (a = 3.006 Å), and is 6.5 Å thick, with its lowest 50% of atoms held and Al and Ir outermost. In rev-vdW-DF2 it had the lowest surface energy, by only 1 to 3%, of 8 endings of 5 low-index faces that aren't polar, each in its smallest cell, at chemical potentials midway between those of the film's equilibria with its two neighbouring solids. In rev-vdW-DF2's tests of this slab with Cl, CO and an adatom, a finer k-mesh than the energies' moved an energy of adsorption by up to 0.04 eV (2.2%), a wider cell (where the site was the same) by 0.02 eV (1.0%), and more held layers by 0.08 eV (4.1%), where the percentages are of those energies' mean size.", "method": "Plane-wave PAW DFT. rev-vdW-DF2 made the structures and vibrations, from starts that learned potentials proposed, and r²SCAN+rVV10, optB88-vdW and RPBE are single points on those structures. optB88-vdW is close kin to rev-vdW-DF2, so their agreement shows little, and RPBE has no dispersion, so it binds large fragments too weakly. A star marks what is adsorbed. Each fragment is alone in its cell on a clean face, where a film that grows is crowded and rough. Energies are electronic, with no zero-point energy unless they say so. The slab is Al32Ir32, with its lowest 32 atoms held, in a cell of 1.02 nm² by 25 Å, with a dipole correction. Its k-mesh is 2×2 shifted for structures and 3×3 for energies, which are extrapolated from a Gaussian smearing of 0.2 eV. Each energy had a search for lower electronic states. rev-vdW-DF2's also tested for a magnet, and the other methods have spin only where it found one. Free molecules and solids were relaxed in rev-vdW-DF2 too, in cells and meshes of their own, and each method has one cutoff for them and the slab. Atoms count as bonded within 1.22 times the sum of their covalent radii plus 0.1 Å, and hollows of different stacking aren't told apart. Wavenumbers are with the slab held still, so by the reduced mass the stretch of a bond to one of its atoms is too low, by up to about half where that atom is much the lighter.", "search": "The learned potential PET-MAD relaxed 40 starts, which were made by docking it at random sites. It then tried 16 changes to the lowest. Another learned potential relaxed 48 more starts. DFT relaxed 3 of the proposed structures.", "known_errors": ["Against 9 binding energies of H, O and small molecules on Ru, Rh and Ir, derived from measurements, the mean absolute error was 0.33 eV (29% of the mean size) in rev-vdW-DF2, 0.49 (43%) in r²SCAN+rVV10, 0.33 (29%) in optB88-vdW and 0.29 (25%) in RPBE. In rev-vdW-DF2, all of them were too strong. RPBE's error is mostly that of NH₃ and two alkanes, which it binds too weakly or not at all. In rev-vdW-DF2, 7 differences between them of over 0.2 eV (0.61 on average) were 25% off, and 100% had the right sign. So rev-vdW-DF2 missed our pass mark (0.2 eV and 25%, with differences under 50% off and 85% right in sign). Trends between faces are barely tested. No measured case had a halogen, a precursor or a large ligand, or was on Mo or a compound.", "A random 75 early fragments were searched again, about three times as hard and from another seed. In rev-vdW-DF2 that found a state over 0.1 eV lower (3% of a mean formation energy) in 6 of them, by at most 0.8 eV. The larger ones among them had had about 50 to 65 starts on PET-MAD, where later ones have 112."], "first_starts_that_became_something_else_on_PET-MAD": {"2 I*": 38}, "outcome": "No minimum was found in which it stays whole. In rev-vdW-DF2 the lowest of its starts relaxed to 2 I*.", "run_times": ["a search for a fragment's poses with the learned potential PET-MAD (66 atoms): 115 s on 16 vCPUs (AMD EPYC).", "relaxations with a learned potential, and not DFT (66 atoms): 4 s on one shared H100.", "rev-vdW-DF2 relaxation of a slab, 4 runs (64 to 66 atoms): 18 to 204 s each on 16 vCPUs (AMD EPYC).", "rev-vdW-DF2 single point on a slab, with a search for lower electronic states, 2 runs (64 atoms): 13 to 160 s each on 16 vCPUs (AMD EPYC).", "r²SCAN+rVV10 single point on a slab, with a search for lower electronic states (64 atoms): 79 s on 16 vCPUs (AMD EPYC).", "optB88-vdW single point on a slab, with a search for lower electronic states (64 atoms): 30 s on 16 vCPUs (AMD EPYC).", "RPBE single point on a slab, with a search for lower electronic states (64 atoms): 19 s on 16 vCPUs (AMD EPYC)."]}